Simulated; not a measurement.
{"material": "P6/mmm TaB₂(10-11) on Pmmn Cu₃Al(021)", "family": "joints between two conductors", "design": {"substrate": "Cu3Al", "film": "TaB2", "fit": 1}, "method": "One abrupt interface between two stoichiometric slabs in vacuum, at 0 K, with the film strained to the substrate. Each crystal was relaxed beforehand in r²SCAN+rVV10 in VASP. The learned potential PET-MAD ranked its faces and endings, and with D3 chose the arrangement, and but for a ferromagnet set the film's thinning and inner displacements and each slab's far face, which DFT holds as they are. r²SCAN+rVV10 in our DFT code (PAW, 480 eV, dipole correction) relaxed up to 6 Å on each side of the interface, and the same atoms of each slab alone, for up to three pairs of endings. The values are those of the pair with the highest work of separation less what its two cuts cost in the potential.", "check_against_measurements": {"summary": "The works were compared with published values for 30 pairs. The 6 pairs of solid elements, whose values rest on estimated surface energies, were 0.27 J/m² off (root mean square), but the 24 of a metal on a carbide, nitride or boride, mostly measured as liquid drops and then raised by 28% (the median by which the solid metals' calculated surface energies exceed their liquids' measured surface tensions), were 1.3 J/m² too high on average, and their differences hardly beat predicting none (1.15 against 1.26 J/m²). The work functions of 41 faces, nearly all of elements, were 0.31 eV off, and 0.11 eV too low on average. Works between other compounds, and the distance, are unchecked. About a fifth of the library was added after this comparison: most of its magnets, ordered alloys and semimetals, every crystal of over 24 atoms, and those with Pr, Nd or a noble gas.", "properties": {"work of separation": {"bar": "missed, with an error in a change of 1.18 J/m², against a bar of 0.45 and 1.44 for predicting no change", "least_change_taken_as_resolved": "1.45 J/m²"}, "contact potential": {"bar": "missed, with an error in a change of 0.41 eV, against a bar of 0.30 and 0.82 for predicting no change", "least_change_taken_as_resolved": "0.45 eV"}}}, "warnings": ["Nothing tests whether the two crystals would react, or whether this interface could be grown. Other faces, endings or oxygen contents can give very different values."], "substrate": {"formula": "Cu3Al", "space_group": "Pmmn", "lattice_lengths_A": [4.175, 5.096, 4.498], "face": "(021)", "cells_in_the_ending": 1, "outer_planes_before_relaxing": "Cu₃Al, Cu₃Al at 0.7 Å, Cu₃Al at 2.2 Å, Cu₃Al at 2.9 Å", "bare_work_function_eV": 4.77}, "film": {"formula": "TaB2", "space_group": "P6/mmm", "lattice_lengths_A": [3.082, 3.082, 3.31], "face": "(10-11)", "cells_in_the_ending": 1, "outer_planes_before_relaxing": "B, Ta at 0.3 Å, B at 0.7 Å, B at 2.1 Å", "bare_work_function_eV": 4.47}, "fit": "7 cells of TaB₂(10-11) on 2 of Cu₃Al(021), with [10-1-2] along [100], in 86.3 Å² and 222 atoms; the film is strained by −1.8% and −4.2% in the plane and +1.4% along its normal", "values": {"work_of_separation_J_per_m2": 2.82, "shortest_distance_across_A": 2.1, "contact_potential_eV": -0.31}, "standard_errors": {}, "definitions": {"work_of_separation_J_per_m2": "The energy to part the interface into two relaxed slabs, with the film still strained.", "shortest_distance_across_A": "The shortest distance between an atom of the substrate and one of the film.", "contact_potential_eV": "The film's work function less the substrate's, on the bare faces that join."}, "search": ["the learned potential PET-MAD, with D3's dispersion, relaxed 32 placings, and has a work of separation of 3.54 J/m² for this one", "Cu₃Al ends, before relaxing and in one cell of its face, in Cu₃Al, Cu₃Al at 0.7 Å, Cu₃Al at 2.2 Å, Cu₃Al at 2.9 Å", "TaB₂ ends, before relaxing and in one cell of its face, in B, Ta at 0.3 Å, B at 0.7 Å, B at 2.1 Å"], "other_endings": [], "bonding": "shortest distance across 2.10 Å (B–Cu, the film's atom first); contacts within 1.17 times their covalent radii and 0.7 Å of both atoms' shortest: B–Cu 17.4 per nm² at 2.10–2.50 Å, B–Al 4.6 per nm² at 2.22–2.38 Å, Ta–Cu 15.1 per nm² at 2.71–2.95 Å, Ta–Al 5.8 per nm² at 2.77–2.93 Å", "structure": {"cell_A": [[-8.35, 0.0, 0.0], [-4.175, -10.339, 0.0], [0.0, 0.0, 38.4]], "symbols": "Cu Cu Al Cu Cu Al Cu Cu Cu Cu Al Cu Cu Al Cu Cu Cu Cu Al Cu Cu Al Cu Cu Cu Cu Al Cu Cu Al Cu Cu Cu Cu Al Cu Cu Al Cu Cu Cu Cu Al Cu Cu Al Cu Cu Cu Cu Al Cu Cu Al Cu Cu Cu Cu Al Cu Cu Al Cu Cu Cu Cu Al Cu Cu Al Cu Cu Cu Cu Al Cu Cu Al Cu Cu Cu Cu Al Cu Cu Al Cu Cu Cu Cu Al Cu Cu Al Cu Cu B Ta B B Ta B B Ta B B Ta B B Ta B B Ta B B Ta B B Ta B B Ta B B Ta B B Ta B B Ta B B Ta B B Ta B B Ta B B Ta B B Ta B B Ta B B Ta B B Ta B B Ta B B Ta B B Ta B B Ta B B Ta B B Ta B B Ta B B Ta B B Ta B B Ta B B Ta B B Ta B B Ta B B Ta B B Ta B B Ta B B Ta B B Ta B B Ta B B Ta B B Ta B B Ta B", "substrate_atoms": 96, "positions_from_the_learned_potential_A": [[-8.35, -6.96, 7.04], [-8.35, -4.38, 7.05], [-8.35, -1.8, 6.99], [-8.35, -9.57, 7.07], [-6.26, -0.51, 7.62], [-6.27, -8.27, 7.52], [-6.26, -5.67, 7.63], [-6.26, -3.1, 7.61], [-8.35, -0.51, 9.19], [-8.35, -8.27, 9.19], [-8.35, -5.67, 9.15], [-8.35, -3.09, 9.2], [-6.26, -4.38, 9.86], [-6.26, -1.8, 9.85], [-6.26, -9.54, 9.85], [-6.26, -6.99, 9.84], [-8.35, -4.39, 11.35], [-8.35, -1.8, 11.36], [-8.35, -9.55, 11.36], [-8.35, -6.97, 11.35], [-6.26, -8.24, 12.05], [-6.26, -5.66, 12.05], [-6.26, -3.07, 12.05], [-6.26, -0.5, 12.06], [-8.35, -8.29, 13.55], [-8.35, -5.72, 13.55], [-8.35, -3.14, 13.55], [-8.35, -0.55, 13.56], [-6.26, -1.8, 14.24], [-6.25, -9.6, 14.21], [-6.25, -6.99, 14.21], [-6.25, -4.39, 14.21], [-8.35, -1.82, 15.74], [-8.37, -9.58, 15.7], [-8.39, -6.98, 15.71], [-8.37, -4.4, 15.72], [-6.29, -5.67, 16.29], [-6.26, -3.1, 16.38], [-6.27, -0.53, 16.45], [-6.29, -8.3, 16.3], [-8.34, -5.68, 17.89], [-8.33, -3.2, 17.94], [-8.3, -0.62, 18.0], [-8.34, -8.27, 17.88], [-6.2, -9.51, 18.37], [-6.15, -6.98, 18.29], [-6.2, -4.47, 18.4], [-6.26, -2.0, 18.62], [-4.18, -6.96, 7.04], [-4.18, -4.38, 7.05], [-4.18, -1.8, 6.99], [-4.18, -9.57, 7.07], [-2.09, -0.51, 7.62], [-10.44, -8.27, 7.52], [-10.44, -5.67, 7.63], [-2.09, -3.1, 7.61], [-4.18, -0.51, 9.19], [-4.18, -8.27, 9.19], [-4.18, -5.67, 9.15], [-4.18, -3.09, 9.2], [-2.09, -4.38, 9.86], [-2.09, -1.8, 9.85], [-10.44, -9.54, 9.85], [-10.44, -6.99, 9.84], [-4.18, -4.39, 11.35], [-4.17, -1.8, 11.36], [-4.18, -9.55, 11.36], [-4.18, -6.97, 11.35], [-10.44, -8.24, 12.05], [-10.44, -5.66, 12.05], [-2.09, -3.07, 12.05], [-2.09, -0.5, 12.06], [-4.18, -8.29, 13.55], [-4.18, -5.72, 13.55], [-4.18, -3.14, 13.55], [-4.18, -0.55, 13.56], [-2.09, -1.85, 14.23], [-10.45, -9.57, 14.26], [-10.47, -6.99, 14.27], [-2.11, -4.42, 14.27], [-4.18, -1.84, 15.75], [-4.18, -9.56, 15.8], [-4.18, -6.98, 15.87], [-4.17, -4.42, 15.84], [-10.45, -5.68, 16.5], [-2.09, -3.11, 16.48], [-2.09, -0.55, 16.35], [-10.45, -8.31, 16.51], [-4.06, -5.62, 18.21], [-4.11, -2.97, 18.09], [-4.16, -0.43, 17.88], [-4.05, -8.35, 18.22], [-10.37, -9.74, 18.73], [-10.34, -6.98, 18.66], [-2.04, -4.23, 18.74], [-2.06, -1.62, 18.62], [-2.32, -5.5, 31.41], [-8.92, -6.97, 30.97], [-2.95, -6.97, 31.01], [-4.03, -6.97, 29.31], [-2.25, -5.5, 28.98], [-4.61, -5.5, 28.63], [-9.91, -6.97, 27.23], [-3.92, -6.98, 26.88], [-10.45, -5.5, 26.53], [-3.2, -5.5, 25.13], [-9.73, -6.97, 24.78], [-3.74, -6.97, 24.43], [-9.02, -5.5, 23.04], [-3.04, -5.5, 22.67], [-9.58, -6.98, 22.34], [-10.69, -6.97, 20.89], [-8.88, -5.5, 20.66], [-2.92, -5.51, 20.22], [-6.49, -6.97, 31.41], [-4.75, -8.45, 30.97], [-7.12, -8.45, 31.01], [-8.21, -8.45, 29.31], [-6.42, -6.98, 28.98], [-8.78, -6.97, 28.63], [-5.73, -8.45, 27.23], [-8.09, -8.45, 26.88], [-6.27, -6.97, 26.53], [-7.37, -6.97, 25.13], [-5.55, -8.45, 24.78], [-7.91, -8.45, 24.43], [-4.85, -6.97, 23.04], [-7.2, -6.97, 22.69], [-5.41, -8.46, 22.34], [-6.53, -8.46, 20.87], [-4.72, -6.97, 20.64], [-7.08, -6.97, 20.3], [-6.49, -9.93, 31.41], [-0.57, -1.07, 30.97], [-2.95, -1.07, 31.01], [-4.03, -1.07, 29.31], [-6.42, -9.93, 28.98], [-8.78, -9.93, 28.63], [-1.56, -1.07, 27.23], [-3.92, -1.07, 26.88], [-6.27, -9.93, 26.53], [-7.37, -9.93, 25.13], [-1.38, -1.07, 24.78], [-3.74, -1.07, 24.43], [-4.85, -9.93, 23.03], [-7.21, -9.93, 22.68], [-1.24, -1.07, 22.33], [-2.36, -1.09, 20.87], [-4.73, -9.93, 20.63], [-7.09, -9.95, 20.22], [-10.67, -8.45, 31.41], [-8.92, -9.93, 30.97], [-11.3, -9.93, 31.01], [-4.03, -9.93, 29.31], [-10.6, -8.45, 28.98], [-4.61, -8.45, 28.63], [-9.91, -9.93, 27.23], [-12.27, -9.93, 26.88], [-10.45, -8.45, 26.53], [-11.55, -8.45, 25.13], [-9.73, -9.93, 24.78], [-12.09, -9.93, 24.43], [-9.02, -8.45, 23.04], [-11.39, -8.45, 22.67], [-9.59, -9.92, 22.34], [-10.71, -9.91, 20.92], [-8.88, -8.45, 20.66], [-11.27, -8.44, 20.22], [-2.32, -2.54, 31.41], [-8.92, -4.02, 30.97], [-2.95, -4.02, 31.01], [-4.03, -4.02, 29.31], [-2.25, -2.54, 28.98], [-4.61, -2.54, 28.63], [-9.91, -4.02, 27.23], [-3.92, -4.02, 26.88], [-2.1, -2.54, 26.53], [-3.2, -2.54, 25.13], [-9.73, -4.02, 24.78], [-3.74, -4.02, 24.43], [-9.02, -2.54, 23.03], [-3.03, -2.54, 22.68], [-9.58, -4.02, 22.33], [-2.35, -4.04, 20.91], [-8.88, -2.54, 20.63], [-2.93, -2.59, 20.23], [-6.49, -1.07, 31.41], [-4.75, -2.54, 30.97], [-7.12, -2.54, 31.01], [-8.21, -2.54, 29.31], [-6.42, -1.07, 28.98], [-0.43, -1.07, 28.63], [-5.73, -2.54, 27.23], [-8.09, -2.54, 26.88], [-6.27, -1.07, 26.53], [-7.37, -1.07, 25.13], [-5.55, -2.54, 24.78], [-7.91, -2.54, 24.43], [-4.85, -1.07, 23.03], [-7.21, -1.06, 22.68], [-5.41, -2.54, 22.33], [-6.53, -2.52, 20.87], [-4.71, -1.07, 20.63], [-7.1, -1.02, 20.25], [-6.49, -4.02, 31.41], [-4.75, -5.5, 30.97], [-7.12, -5.5, 31.01], [-8.21, -5.5, 29.31], [-6.42, -4.02, 28.98], [-8.78, -4.02, 28.63], [-5.73, -5.5, 27.23], [-8.09, -5.5, 26.88], [-6.27, -4.02, 26.53], [-7.37, -4.02, 25.13], [-5.55, -5.5, 24.78], [-7.91, -5.5, 24.43], [-4.85, -4.02, 23.03], [-7.21, -4.02, 22.68], [-5.41, -5.49, 22.34], [-6.53, -5.48, 20.86], [-4.73, -4.02, 20.63], [-7.09, -4.0, 20.23]], "relaxed_positions_A": [[-8.35, -6.96, 7.04], [-8.35, -4.38, 7.05], [-8.35, -1.8, 6.99], [-8.35, -9.57, 7.07], [-6.26, -0.51, 7.62], [-6.27, -8.27, 7.52], [-6.26, -5.67, 7.63], [-6.26, -3.1, 7.61], [-8.35, -0.51, 9.19], [-8.35, -8.27, 9.19], [-8.35, -5.67, 9.15], [-8.35, -3.09, 9.2], [-6.26, -4.38, 9.86], [-6.26, -1.8, 9.85], [-6.26, -9.54, 9.85], [-6.26, -6.99, 9.84], [-8.35, -4.39, 11.35], [-8.35, -1.8, 11.36], [-8.35, -9.55, 11.36], [-8.35, -6.97, 11.35], [-6.26, -8.24, 12.05], [-6.26, -5.66, 12.05], [-6.26, -3.07, 12.05], [-6.26, -0.5, 12.06], [-8.35, -8.29, 13.55], [-8.35, -5.72, 13.55], [-8.35, -3.14, 13.55], [-8.35, -0.55, 13.56], [-6.26, -1.8, 14.24], [-6.25, -9.6, 14.21], [-6.25, -6.98, 14.22], [-6.25, -4.39, 14.23], [-8.34, -1.8, 15.76], [-8.37, -9.62, 15.72], [-8.39, -7.0, 15.71], [-8.36, -4.4, 15.74], [-6.29, -5.7, 16.33], [-6.25, -3.11, 16.4], [-6.25, -0.54, 16.49], [-6.3, -8.31, 16.31], [-8.32, -5.71, 17.92], [-8.3, -3.22, 17.99], [-8.28, -0.62, 18.03], [-8.33, -8.3, 17.9], [-6.18, -9.58, 18.36], [-6.17, -7.03, 18.34], [-6.17, -4.48, 18.43], [-6.22, -2.0, 18.67], [-4.18, -6.96, 7.04], [-4.18, -4.38, 7.05], [-4.18, -1.8, 6.99], [-4.18, -9.57, 7.07], [-2.09, -0.51, 7.62], [-10.44, -8.27, 7.52], [-10.44, -5.67, 7.63], [-2.09, -3.1, 7.61], [-4.18, -0.51, 9.19], [-4.18, -8.27, 9.19], [-4.18, -5.67, 9.15], [-4.18, -3.09, 9.2], [-2.09, -4.38, 9.86], [-2.09, -1.8, 9.85], [-10.44, -9.54, 9.85], [-10.44, -6.99, 9.84], [-4.18, -4.39, 11.35], [-4.17, -1.8, 11.36], [-4.18, -9.55, 11.36], [-4.18, -6.97, 11.35], [-10.44, -8.24, 12.05], [-10.44, -5.66, 12.05], [-2.09, -3.07, 12.05], [-2.09, -0.5, 12.06], [-4.18, -8.29, 13.55], [-4.18, -5.72, 13.55], [-4.18, -3.14, 13.55], [-4.18, -0.55, 13.56], [-2.09, -1.85, 14.22], [-10.46, -9.57, 14.27], [-10.47, -6.99, 14.29], [-2.1, -4.44, 14.28], [-4.17, -1.86, 15.76], [-4.17, -9.57, 15.84], [-4.18, -7.0, 15.88], [-4.17, -4.45, 15.85], [-10.44, -5.7, 16.52], [-2.07, -3.13, 16.44], [-2.08, -0.57, 16.35], [-10.45, -8.32, 16.55], [-4.06, -5.65, 18.25], [-4.1, -3.04, 18.08], [-4.14, -0.48, 17.91], [-4.05, -8.34, 18.29], [-10.35, -9.72, 18.76], [-10.33, -6.97, 18.67], [-2.02, -4.28, 18.73], [-2.02, -1.74, 18.55], [-2.31, -5.47, 31.49], [-8.92, -6.95, 31.06], [-2.95, -6.95, 31.1], [-4.03, -6.95, 29.4], [-2.24, -5.47, 29.07], [-4.6, -5.47, 28.71], [-9.91, -6.95, 27.32], [-3.91, -6.95, 26.97], [-10.45, -5.47, 26.62], [-3.19, -5.47, 25.22], [-9.73, -6.94, 24.87], [-3.74, -6.94, 24.49], [-9.04, -5.47, 23.1], [-3.04, -5.46, 22.75], [-9.59, -6.95, 22.39], [-10.71, -6.94, 20.94], [-8.88, -5.47, 20.71], [-2.94, -5.48, 20.26], [-6.49, -6.95, 31.49], [-4.75, -8.42, 31.06], [-7.12, -8.42, 31.1], [-8.2, -8.42, 29.4], [-6.42, -6.95, 29.07], [-8.78, -6.95, 28.71], [-5.73, -8.42, 27.32], [-8.09, -8.42, 26.97], [-6.27, -6.95, 26.62], [-7.37, -6.95, 25.22], [-5.55, -8.42, 24.87], [-7.91, -8.42, 24.49], [-4.86, -6.94, 23.1], [-7.2, -6.94, 22.77], [-5.42, -8.43, 22.39], [-6.54, -8.43, 20.91], [-4.74, -6.94, 20.71], [-7.1, -6.94, 20.36], [-6.49, -9.9, 31.49], [-0.57, -1.04, 31.06], [-2.95, -1.04, 31.1], [-4.03, -1.04, 29.4], [-6.42, -9.9, 29.07], [-8.78, -9.9, 28.71], [-1.56, -1.04, 27.32], [-3.91, -1.04, 26.97], [-6.27, -9.9, 26.62], [-7.37, -9.9, 25.22], [-1.38, -1.04, 24.87], [-3.74, -1.04, 24.49], [-4.87, -9.9, 23.09], [-7.21, -9.9, 22.76], [-1.24, -1.04, 22.37], [-2.37, -1.05, 20.88], [-4.74, -9.89, 20.69], [-7.1, -9.9, 20.25], [-10.66, -8.42, 31.49], [-8.92, -9.9, 31.06], [-11.3, -9.9, 31.1], [-4.03, -9.9, 29.4], [-10.59, -8.42, 29.07], [-4.6, -8.42, 28.71], [-9.91, -9.9, 27.32], [-12.26, -9.9, 26.97], [-10.45, -8.42, 26.62], [-11.54, -8.42, 25.22], [-9.73, -9.9, 24.87], [-12.09, -9.9, 24.49], [-9.04, -8.42, 23.1], [-11.4, -8.42, 22.76], [-9.59, -9.89, 22.39], [-10.71, -9.88, 20.94], [-8.88, -8.41, 20.71], [-11.29, -8.41, 20.26], [-2.31, -2.51, 31.49], [-8.92, -3.99, 31.06], [-2.95, -3.99, 31.1], [-4.03, -3.99, 29.4], [-2.24, -2.52, 29.07], [-4.6, -2.52, 28.71], [-9.91, -3.99, 27.32], [-3.91, -3.99, 26.97], [-2.1, -2.52, 26.62], [-3.19, -2.52, 25.22], [-9.73, -3.99, 24.87], [-3.74, -3.99, 24.48], [-9.04, -2.51, 23.09], [-3.04, -2.51, 22.75], [-9.59, -3.99, 22.38], [-2.36, -4.0, 20.92], [-8.89, -2.52, 20.69], [-2.95, -2.55, 20.25], [-6.49, -1.04, 31.49], [-4.75, -2.51, 31.06], [-7.12, -2.51, 31.1], [-8.2, -2.51, 29.4], [-6.42, -1.04, 29.07], [-0.43, -1.04, 28.71], [-5.73, -2.51, 27.32], [-8.09, -2.52, 26.97], [-6.27, -1.04, 26.62], [-7.37, -1.04, 25.22], [-5.55, -2.51, 24.87], [-7.91, -2.51, 24.49], [-4.86, -1.03, 23.09], [-7.22, -1.04, 22.75], [-5.42, -2.51, 22.37], [-6.54, -2.49, 20.9], [-4.71, -1.02, 20.71], [-7.12, -1.0, 20.28], [-6.49, -3.99, 31.49], [-4.75, -5.47, 31.06], [-7.12, -5.47, 31.1], [-8.2, -5.47, 29.4], [-6.42, -3.99, 29.07], [-8.78, -3.99, 28.71], [-5.73, -5.47, 27.32], [-8.09, -5.47, 26.97], [-6.27, -3.99, 26.62], [-7.37, -3.99, 25.22], [-5.55, -5.46, 24.87], [-7.91, -5.47, 24.49], [-4.86, -3.98, 23.08], [-7.21, -3.99, 22.76], [-5.42, -5.46, 22.38], [-6.54, -5.44, 20.89], [-4.74, -3.98, 20.69], [-7.11, -3.97, 20.24]], "largest_force_eV_per_A": 0.028}, "run_times": ["structure search with the learned potential PET-MAD and D3 (222 atoms): 343 s on 16 vCPUs (AMD EPYC).", "r²SCAN+rVV10 relaxation of a slab in our DFT code, 3 runs (96 to 222 atoms): 70 to 411 s each on 16 vCPUs (AMD EPYC, Intel Xeon).", "r²SCAN+rVV10 single point of a slab in our DFT code (222 atoms): 257 s on 60 vCPUs (AMD EPYC).", "r²SCAN+rVV10 single point of a slab in our DFT code, 2 runs (96 to 126 atoms): 88 to 196 s each on 16 vCPUs (AMD EPYC, Intel Xeon)."]}